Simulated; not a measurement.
{"title": "A matched pair for the selective deposition of SiGe or Ge: Ge₂H₆, with no inhibitor, on Cl-terminated Si and on SiO₂", "precursor": "Ge₂H₆ [digermane]", "series": ["Selective deposition: Ge₂H₆ [digermane], with no inhibitor, on two surfaces. The first is each member in turn, and the second is amorphous SiO₂ with 4.1 OH per nm²", "Selective deposition: each precursor, with no inhibitor, on two surfaces. The first is Si(100)-(2×1), with one Cl on each dimer atom, and the second is amorphous SiO₂ with 4.1 OH per nm²"], "method": "Plane-wave PAW DFT, on periodic slabs. Learned potentials quenched any glass and proposed the poses and paths, and r²SCAN+rVV10 refined the lowest, so it gives the structures, bond lengths and charges. The other functionals' energies are single points on those structures, with hybrids only where the slab has a gap. A lower pose or path may exist, and only a few sorts of first reaction were searched.", "known_errors": "Such calculations failed our test of whether they predict a measured selectivity. A kinetic rule, which we fixed beforehand, turned their energies into a call of growth on one surface, on the other, or with no selectivity. It was right for 22 of 50 published cases (44%), where always saying “no selectivity” is right for 25. Of the 25 selective cases it got 6 and had 3 backwards, and it called 9 of the other 25 selective. Where all the functionals agreed it was right for 19 of 38. On 24 further cases it got 11, as does that same guess. This tests the slabs, the energies and that rule together, and says nothing of any one energy's accuracy. The simpler comparisons of rates that are given here weren't tested themselves, and neither they nor the methods' agreement should be read as a forecast of whether or where a film grows. Each surface is one small, ideal patch, which is taken to stay as it is. A rate is that of the most reactive site that was found, however scarce, so a face with few such sites can seem as reactive as one with many. Steps, grain boundaries, dirt, later reactions, the precursor's decomposition in the gas and the growth of nuclei are left out, so a ratio of first steps' rates isn't a film's selectivity. This method's transition states missed our check against measurements: r²SCAN+rVV10 put 18 of 19, mostly of small molecules on silicon and metals, lower against the gas than experiments do, and was off by 0.38 eV on average (76% of their mean size, or 3.7 decades in a rate at 250 °C), and rev-vdW-DF2 by 0.30 eV (59%). A second check judged r²SCAN+rVV10's mean errors by pass marks that we fixed beforehand. Its measurements are mostly of small molecules, and its desorptions mostly of weakly bound ones, near 200 K. The 55 free-energy barriers to desorption from metals were 22% off, mostly too high, which passes, but is no better than guessing one value for all (rev-vdW-DF2 was 30% off, mostly too low, and misses). Without Au and Ag r²SCAN+rVV10's error is 32%, which would miss. The 31 on bare oxides and graphite were 18% off, which passes (rev-vdW-DF2 was 29% off, and misses). The 20 prefactors of desorption were 1.5 decades off, mostly too high, which only just passes, but is no better than guessing one value for all. The 16 free-energy barriers to a first reaction on metals were 26% off, mostly too low, which misses (rev-vdW-DF2 was 26% off, mostly too low, and misses). The 14 free-energy barriers to a layer's decomposition on metals were 51% off, mostly too high, which misses, and is no better than guessing one value for all (rev-vdW-DF2 was 50% off, and misses). The worst was four times too high, in a perfect layer that left its fragments no free site, and 3 more layers gave no value. The 10 chances that a precursor reacts at a collision were 4.2 decades off, too high in 8, which misses, and is no better than guessing one value for all (rev-vdW-DF2 was 4.0 decades off, too high in 8, and misses). About half of those references are our estimates from the dose that saturates a face, whereas the calculation is for its best site. The 12 chances that H₂ or CH₄ reacts at a collision with a metal were 1.6 decades off, too high in 12, which passes (rev-vdW-DF2 was 1.0 decades off, too high in 10, and passes). The 43 full layers' densities were 27% off, which misses. On metals the outcome was right for 42 of 43 molecules that react on heating, and 18 of 27 that leave whole, which misses. Another 5 of its slowest cases hadn't ended. No rate was checked for a precursor of Mo, Ru or Hf, on a native oxide, or for any precursor on a layer. The SiO₂ slab isn't in its lowest form. The values here count from the slab as it was prepared, unless they say otherwise.", "definitions": "Energies are electronic ones, in eV, with no zero-point term. A binding energy, a top and a reaction energy count from the surface and the molecule apart, and are negative where they lie lower. A reaction's top is its highest saddle, or what stands in for one, and its products may lie higher still. Its barrier is that top above the whole molecule's bound state, as it's given. No barrier was searched between that state and the gas or a path's start, so the desorption barrier is taken as the binding's size. A reaction's values are those of the site where its path was followed, and its product may lie lower at another. A table of the fastest reaction's rates takes each method's own fastest at each temperature. A star marks what is bound to the surface, and ·H a molecule or ligand that has taken up a hydrogen.", "rates": {"about": "Rates are by transition-state theory, from each named method's energies on r²SCAN+rVV10's structures, with a value for each temperature. The spread is the range of the methods' logarithms. rev-vdW-DF2 and optB88-vdW are close kin, so their agreement shows little. Gases are ideal, with their translation, rigid rotation, symmetry number and spin. Calculated vibrations are r²SCAN+rVV10's harmonic ones, of the whole molecule and of the surface's light atoms that it engages. A small imaginary one counts as real, and any under 50 cm⁻¹ is raised to that. Estimated vibrations come from a rule of ours, which turns a gas's rigid motions into soft vibrations and is fitted to calculated ones, so their prefactors are only typical ones. On 919 calculated states, most of them outside that fit, it misses the free energy's thermal part by 12% on average (about 13-fold in a rate at 280 °C), and by far more with bulky ligands, so it's shifted to match a like calculated state where there is one. Every site is taken to cover 0.2 nm², to match the calculated one, to ignore its neighbours and to trap each molecule that strikes it while it's empty. Desorption follows from that by detailed balance. “At once” marks a constant over kT/h, about 10¹³ s⁻¹, where this theory fails and no spread is given. A reaction's rate is how fast an unreacted site is converted for good, if that were its only reaction. A product can fall back until its by-product leaves, or until a further step uses it up, which is assumed to take a second. Only the time that a site spends unreacted is counted, so a rate can exceed that step's. The rate includes the wait for a molecule, so it can't exceed the collisions, and methods that all reach that limit may still differ on the barrier. Tunnelling, other conformers and a weakly bound molecule's free gliding are left out, so the spread isn't the whole error. These are single steps on an ideal face, and not rates of growth.", "celsius": [400, 500, 600], "pressures_Pa": {"precursor": 10}}, "surfaces": {"Cl-terminated Si": {"is": "Si(100)-(2×1), with one Cl on each dimer atom", "slab's_band_edges_from_the_vacuum_eV": {"r²SCAN+rVV10": {"highest_filled": -6.22, "lowest_empty": -4.71}, "HSE06-D3(BJ)": {"highest_filled": -6.55, "lowest_empty": -4.6}}}, "SiO₂": {"is": "amorphous SiO₂ with 4.1 OH per nm²", "note": "This is one patch of 1.5 nm² of one glass, whose sites differ from each other and from other patches'. It has strained small rings, and hollows about 5 Å deep.", "slab's_band_edges_from_the_vacuum_eV": {"r²SCAN+rVV10": {"highest_filled": -8.15, "lowest_empty": -1.93}, "HSE06-D3(BJ)": {"highest_filled": -9.09, "lowest_empty": -1.75}}}}, "precursor_on_the_clean_surfaces": {"Cl-terminated Si": {"cell": "1.18 nm², 80 atoms before the gas, 2×2 k-points and 510 eV", "whole_molecule": {"held_by": "no bond or hydrogen bond, going by distances", "shortest_distances_Å": {"its Ge to the face's Cl": 3.7}, "binding_energy_eV": {"r²SCAN+rVV10": -0.24, "rev-vdW-DF2": -0.23, "optB88-vdW": -0.34, "HSE06-D3(BJ)": -0.32, "ωB97M-V": -0.29, "spread": "0.11 eV (46%)"}, "vibrations": "calculated", "desorption": {"log10_rate_constant_per_second": {"r²SCAN+rVV10": ["at once", "at once", "at once"], "rev-vdW-DF2": ["at once", "at once", "at once"], "optB88-vdW": ["at once", "at once", "at once"], "HSE06-D3(BJ)": ["at once", "at once", "at once"], "ωB97M-V": ["at once", "at once", "at once"]}}}, "fastest_reaction_by_r²SCAN+rVV10_at_500_C": {"equation": "Cl* + Ge₂H₆ → H* + GeH₂(GeH₃)Cl", "sort": "a swap of its H for the face's Cl", "lengths_at_its_top_Å": {"Cl–Si, parting": 3.21, "Ge–H, parting": 1.81, "Ge–Cl, forming": 2.73, "H–Si, forming": 1.56}, "barrier_eV": {"r²SCAN+rVV10": 1.57, "rev-vdW-DF2": 1.42, "optB88-vdW": 1.42, "HSE06-D3(BJ)": 1.51, "ωB97M-V": 1.52, "spread": "0.15 eV (10%)"}, "top_eV": {"r²SCAN+rVV10": 1.33, "rev-vdW-DF2": 1.19, "optB88-vdW": 1.08, "HSE06-D3(BJ)": 1.18, "ωB97M-V": 1.23, "spread": "0.25 eV (19%)"}, "reaction_energy_with_the_by_product_in_the_gas_eV": {"r²SCAN+rVV10": 0.23, "rev-vdW-DF2": 0.21, "optB88-vdW": 0.22, "HSE06-D3(BJ)": 0.25, "ωB97M-V": 0.22, "spread": "0.04 eV (17%)"}, "desorption_barrier_of_the_by_product_eV": {"r²SCAN+rVV10": 0.28, "rev-vdW-DF2": 0.26, "optB88-vdW": 0.38, "HSE06-D3(BJ)": 0.37, "ωB97M-V": 0.33, "spread": "0.12 eV (43%)"}, "vibrations": "calculated", "log10_prefactor_per_second_at_500_C": 11.4}, "log10_rate_of_the_fastest_reaction_per_site_per_second": {"r²SCAN+rVV10": [-10.2, -8.9, -7.8], "rev-vdW-DF2": [-9.2, -8.0, -7.0], "optB88-vdW": [-8.4, -7.2, -6.4], "HSE06-D3(BJ)": [-9.2, -7.9, -7.0], "ωB97M-V": [-9.5, -8.2, -7.2], "spread": [1.8, 1.7, 1.4]}, "other_reactions": [{"equation": "Ge₂H₆ → GeH₂(GeH₃)* + H*, opening one of the face's Si–Si bonds", "doubts": ["Its top is the highest structure on the lowest way through all that DFT's search calculated, and may be no true saddle."], "r²SCAN+rVV10": {"top_eV": 1.81, "reaction_energy_eV": 0.31}, "notes_on_the_results": {"doubts": ["At 500 °C its product mostly falls back."]}}]}, "SiO₂": {"cell": "1.45 nm², 101 atoms before the gas, 1×1 k-points and 540 eV", "whole_molecule": {"held_by": "1 dihydrogen bond between its H and the face's H", "shortest_distances_Å": {"its H to the face's H": 1.8}, "bader_charge_of_the_bound_molecule_e": 0.05, "binding_energy_eV": {"r²SCAN+rVV10": -0.53, "rev-vdW-DF2": -0.52, "optB88-vdW": -0.73, "HSE06-D3(BJ)": -0.71, "ωB97M-V": -0.58, "spread": "0.21 eV (40%)"}, "vibrations": "calculated", "desorption": {"log10_prefactor_per_second_at_500_C": 15.3, "log10_rate_constant_per_second": {"r²SCAN+rVV10": [12.5, 12.9, 13.2], "rev-vdW-DF2": [12.6, 12.9, 13.2], "optB88-vdW": [11.1, 11.6, 12.0], "HSE06-D3(BJ)": [11.2, 11.8, 12.2], "ωB97M-V": [12.2, 12.6, 12.9], "spread": [1.5, 1.3, 1.2]}}}, "fastest_reaction_by_r²SCAN+rVV10_at_500_C": {"equation": "O–H* + Ge₂H₆ → O–GeH₂(GeH₃)* + H₂", "sort": "exchange of its H with the face's O–H", "lengths_at_its_top_Å": {"O–H, parting": 1.7, "Ge–H, parting": 2.03, "H–H, forming": 0.8, "Ge–O, forming": 2.88}, "barrier_eV": {"r²SCAN+rVV10": 1.74, "rev-vdW-DF2": 1.64, "optB88-vdW": 1.67, "HSE06-D3(BJ)": 1.9, "ωB97M-V": 1.83, "spread": "0.26 eV (15%)"}, "top_eV": {"r²SCAN+rVV10": 1.21, "rev-vdW-DF2": 1.11, "optB88-vdW": 0.94, "HSE06-D3(BJ)": 1.19, "ωB97M-V": 1.24, "spread": "0.30 eV (25%)"}, "reaction_energy_with_the_by_product_in_the_gas_eV": {"r²SCAN+rVV10": -0.38, "rev-vdW-DF2": -0.4, "optB88-vdW": -0.57, "HSE06-D3(BJ)": -0.41, "ωB97M-V": -0.39, "spread": "0.19 eV (50%)"}, "desorption_barrier_of_the_by_product_eV": {"r²SCAN+rVV10": 0.01, "rev-vdW-DF2": 0.01, "optB88-vdW": 0.03, "HSE06-D3(BJ)": 0.04, "ωB97M-V": 0.02, "spread": "0.03 eV"}, "vibrations": "calculated", "log10_prefactor_per_second_at_500_C": 11.7}, "log10_rate_of_the_fastest_reaction_per_site_per_second": {"r²SCAN+rVV10": [-9.2, -8.0, -7.0], "rev-vdW-DF2": [-8.5, -7.4, -6.5], "optB88-vdW": [-7.2, -6.2, -5.5], "HSE06-D3(BJ)": [-9.1, -7.9, -7.0], "ωB97M-V": [-9.5, -8.2, -7.2], "spread": [2.3, 2.0, 1.7]}, "other_reactions": [{"equation": "O–H* + Ge₂H₆ → O–GeH₃* + GeH₄", "r²SCAN+rVV10": {"top_eV": 1.57, "reaction_energy_with_the_by_product_in_the_gas_eV": -0.1}}]}}, "comparison": {"about": "These are calculated steps on ideal slabs, and no forecast of whether or where a film grows, even where the methods agree. A rule that we built on such steps called 22 of 50 published cases of selective deposition rightly (44%), where always saying “no selectivity” gets 25. What follows comes from the same states as the rates above. The precursor's uptake is how often an empty site gains it for at least a second. Where the bound molecule stays that long, every collision is assumed to count, less any that a calculated saddle before that state turns back. Otherwise it's the collisions times the chance of its likeliest reaction that leaves its central atom there. It has a range where a product can fall back or carry that atom off, or where the whole molecule, if it ignored its neighbours, would fill most sites but leaves within a second, as the further step that uses that state up takes a second or no time. Where r²SCAN+rVV10 has a by-product leave within that second, its calculated exit is the further step, and gives no range.", "log10_of_the_precursor's_uptake_on_Cl-terminated Si_over_that_on_SiO₂": {"r²SCAN+rVV10": ["-6.5 to -1.0", "-7.3 to -0.9", "-8.0 to -0.8"], "rev-vdW-DF2": ["-7.2 to -0.7", "-8.0 to -0.6", "-8.5 to -0.5"], "optB88-vdW": ["-7.6 to -1.2", "-8.3 to -1.0", "-8.8 to -0.9"], "HSE06-D3(BJ)": ["-5.2 to -0.1", "-6.2 to 0.0", "-6.9 to 0.0"], "ωB97M-V": ["-5.3 to 0.0", "-6.1 to 0.0", "-6.9 to 0.0"], "spread": [2.4, 2.2, 1.9]}, "at_500_C": "By r²SCAN+rVV10, on Cl-terminated Si the precursor is taken up by reacting (Ge₂H₆ → GeH₂(GeH₃)* + H*, opening one of the face's Si–Si bonds), at under 10^-10 s⁻¹, or at about 10^-9 s⁻¹ if the product of another path (Cl* + Ge₂H₆ → H* + GeH₂(GeH₃)Cl), which can fall back or desorb, is used up at once. On Cl-terminated Si the top is approximate, so the rate is rough. On SiO₂ the precursor is taken up by reacting (O–H* + Ge₂H₆ → O–GeH₂(GeH₃)* + H₂), at about 10^-8 s⁻¹. Its calculated uptake is left undecided between the two by r²SCAN+rVV10, rev-vdW-DF2, HSE06-D3(BJ) and ωB97M-V, but at least tenfold faster on SiO₂ by optB88-vdW. It's under 10^-4 s⁻¹ on both by all 5 methods."}, "run_times": {"about": "Measured hours of all the calculations that this pair draws on, most of which other records share. A card is a GPU.", "programs": ["dft", "dft", "PET-MAD-S 1.6.0", "simple-dftd3 1.7"], "r²SCAN+rVV10": {"core_hours": 107.14}, "rev-vdW-DF2": {"core_hours": 7.21}, "optB88-vdW": {"core_hours": 8.02}, "HSE06-D3(BJ)": {"core_hours": 39.57, "card_hours": 0.01}, "ωB97M-V": {"core_hours": 148.58, "card_hours": 0.02}, "searches, and other runs": {"core_hours": 148.64, "card_hours": 0.24}}}